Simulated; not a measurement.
{"formula": "C6H6Cl2FeN2S2", "space_group": "C2/c", "property": "magnetic ground state among collinear orders", "method": {"name": "r²SCAN+rVV10", "program": "dft", "known_error": "On insulators without a U in our tests, it told rightly whether a magnet has a net moment or is an antiferromagnet in 124 of 135, missed measured ordered moments by 0.4 μB on average, and gave an order to 9 of 22 that really have none. Its competing phases and elements may have used one too. Put on one zero, their energies agreed within 0.13 meV per atom in nine of ten, but about one magnetic run in fifty ended in another state."}, "notes": ["The moments are spins alone, and a site's is that within a sphere whose radius is about 0.4 of its atom's shortest bond.", "Without a U, the gap in r²SCAN+rVV10 of a compound with moments on an open d shell can be several times too narrow."], "caution": "Some of these results are doubtful; see the notes after them.", "structure": {"cell": {"a": 17.632, "b": 3.615, "c": 14.731, "beta": 95.48}, "sites": [["Fe", "4e", 0, 0.0394, 0.25], ["C", "8f", 0.0854, 0.1281, 0.0789], ["C", "8f", 0.1652, 0.0657, 0.6942], ["C", "8f", 0.2143, 0.0572, 0.6283], ["N", "8f", 0.092, 0.0394, 0.1659], ["H", "8f", 0.0331, 0.2259, 0.0428], ["H", "8f", 0.1788, 0.1486, 0.7643], ["H", "8f", 0.2257, 0.376, 0.3662], ["S", "8f", 0.1674, 0.0855, 0.0275], ["Cl", "8f", 0.064, 0.4632, 0.8468]], "relaxed_in": "r²SCAN+rVV10", "starting_structure": "a measured one from the Crystallography Open Database"}, "values": {"magnetic_order": "antiferromagnetic", "kind_of_order_is_decided_in_this_method": true, "net_moment_μB_per_formula_unit": 0.0, "site_moments_μB": {"Fe": [3.44, -3.44]}, "list_of_orders": [{"order": "the ground state's order (spins opposed in all of the Fe–Fe pairs at 3.61 Å and none at 7.37 Å)", "energy_meV_per_magnetic_atom": -10.3}, {"order": "spins opposed in all of the Fe–Fe pairs at 3.61 Å and all at 7.37 Å", "energy_meV_per_magnetic_atom": -10.3}, {"order": "spins opposed in all of the Fe–Fe pairs at 3.61 Å and half at 7.37 Å", "energy_meV_per_magnetic_atom": -10.3}, {"order": "spins opposed in half of the Fe–Fe pairs at 3.61 Å and all at 7.37 Å", "energy_meV_per_magnetic_atom": -6.7}, {"order": "parallel spins", "energy_meV_per_magnetic_atom": 0}]}, "ground_state": {"method": "r²SCAN+rVV10", "program": "dft", "energy_above_hull_meV_per_atom": 281}, "notes_on_the_results": {"notes": ["By their coarse meshes of k-points, the list's energies can be several meV off.", "Its volume ends 5% smaller than in the measured structure from which it began. The calculation leaves out thermal and zero-point expansion.", "Spins are opposed in all of the Fe–Fe pairs at 3.61 Å. The spins form alternating (110) layers, 3.5 Å apart.", "This is the lowest state found from 11 collinear starts. The list's distances and energies, per Fe, are from rougher runs with fewer k-points, on the structure relaxed from parallel spins. With the two compared states relaxed and with the full k-points, this state lies 10.5 meV per Fe below parallel spins. The list leaves out further states, from 0.0 up."]}}